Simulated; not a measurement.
{"material": "amorphous Hf₅₁Zr₂₅Al₁₄Ti₁₀ oxide", "nominal_atomic_percent": {"Al": 4.78, "Hf": 17.41, "O": 65.87, "Ti": 3.41, "Zr": 8.53}, "how_its_cells_were_made": "The learned potential PET-MAD-S 1.6 cooled 6 melts of about 99 atoms (starting temperature 3900 to 4400 K) at 86 to 96 K/ps, with its pressure corrected to DFT's, to 45% of their starting temperature, and then to 300 K in a few ps. VASP, in r²SCAN+rVV10 without spin, then relaxed each glass's atoms and volume at 0 K. Springs kept the hot anions from pairing. So fast a quench leaves more disorder than a real glass has, and the composition may really crystallise or unmix.", "cell": "Number 5 of 6. One cell's values scatter about the glass's.", "atoms_in_the_cell": {"Al": 6, "Hf": 17, "O": 65, "Ti": 3, "Zr": 8}, "structure": {"method": "A learned potential's quench, last relaxed in r²SCAN+rVV10 by our DFT code.", "cubic_cell_side_angstrom": 10.435, "positions_angstrom": {"Al": [[9.06, 1.96, 10.37], [4.16, 0.37, 7.71], [2.88, 3.29, 6.76], [10.07, 10.12, 8.03], [2.54, 9.48, 9.88], [0.59, 7.04, 9.48]], "Hf": [[3.05, 4.95, 9.48], [1.58, 1.01, 2.19], [4.25, 2.03, 0.58], [9.8, 4.19, 7.46], [5.55, 7.89, 8.96], [7.3, 7.36, 3.94], [9.16, 7.42, 6.94], [5.25, 9.07, 1.71], [9.91, 1.95, 5.23], [2.12, 6.84, 1.69], [5.58, 5.24, 1.39], [10.06, 9.37, 3.88], [7.0, 10.31, 6.17], [4.39, 1.1, 4.35], [7.16, 1.48, 2.85], [2.94, 3.91, 3.71], [4.74, 5.7, 6.17]], "O": [[2.9, 1.67, 7.63], [1.64, 8.1, 0.13], [0.27, 9.85, 1.91], [6.92, 8.99, 0.26], [0.41, 1.86, 0.61], [6.72, 3.42, 2.07], [6.71, 8.49, 5.42], [8.36, 5.51, 3.76], [3.15, 9.37, 8.13], [9.22, 3.66, 0.65], [2.43, 3.19, 10.33], [5.99, 6.22, 9.97], [3.48, 7.55, 5.34], [5.73, 0.76, 1.08], [4.85, 1.34, 9.14], [6.06, 4.18, 6.58], [6.81, 1.47, 7.53], [1.32, 9.09, 5.41], [0.95, 7.8, 3.27], [4.52, 4.71, 2.97], [9.86, 5.97, 8.52], [8.7, 9.49, 6.99], [7.83, 4.43, 8.6], [5.97, 7.34, 2.37], [9.51, 7.49, 0.03], [3.14, 4.75, 5.62], [6.15, 5.89, 4.79], [0.74, 6.55, 6.16], [3.69, 2.13, 2.54], [2.83, 0.48, 0.55], [8.52, 2.98, 6.33], [9.25, 7.7, 4.86], [6.1, 2.27, 4.49], [4.42, 6.95, 7.66], [1.18, 5.47, 0.21], [2.1, 6.5, 8.55], [5.95, 9.65, 8.05], [3.09, 2.4, 5.16], [5.82, 10.3, 3.35], [3.67, 5.93, 0.71], [8.92, 0.12, 9.48], [4.8, 0.21, 6.06], [4.08, 4.13, 7.92], [7.33, 2.27, 9.9], [8.43, 0.9, 1.39], [8.4, 0.44, 4.63], [0.27, 8.34, 8.04], [0.09, 1.08, 6.94], [7.62, 5.68, 1.3], [2.93, 10.3, 3.53], [1.06, 10.41, 9.17], [1.94, 5.6, 3.36], [7.52, 7.35, 8.24], [1.4, 3.04, 2.58], [8.43, 8.74, 2.7], [8.61, 2.88, 3.63], [4.32, 8.82, 10.34], [3.47, 8.11, 2.42], [1.45, 3.81, 7.77], [0.3, 3.86, 5.26], [10.25, 4.99, 2.36], [9.87, 2.71, 8.89], [8.74, 5.51, 6.18], [5.0, 3.82, 10.36], [0.5, 0.83, 3.93]], "Ti": [[8.45, 4.32, 2.22], [2.56, 8.56, 4.12], [0.62, 3.84, 1.09]], "Zr": [[9.05, 9.29, 0.84], [2.21, 7.8, 6.98], [7.38, 4.1, 5.08], [6.2, 3.21, 8.41], [8.06, 6.05, 9.74], [1.31, 1.93, 8.93], [0.04, 5.79, 4.44], [6.74, 0.39, 9.59]]}}, "density": {"method": "The volume that VASP's r²SCAN+rVV10 gave after the learned potential's quench.", "known_error": "It was 4% from the measured density (root mean square) in 45 oxide glasses and dense films.", "g_per_cm3": 7.47}, "thermal_conductivity": {"method": "Calculated by the harmonic theory of Allen and Feldman, in r²SCAN+rVV10 without spin, by our plane-wave PAW DFT code. That relaxed the cell's atoms again at its volume, to 0.003 eV/Å, and found its force constants by perturbation theory, at 500 eV and Γ. They were interpolated to 4×4×4 wavevectors, with the long-ranged forces of the Born charges. A mode's diffusivity sums its couplings to the others by the heat flux, and we gave that sum's delta function a Gaussian's standard deviation of 1.3 meV, which is four spacings of the lower half of the modes. The modes have Bose–Einstein statistics, and the structure is frozen at every temperature. Anharmonicity, the long free paths of sound waves, any electrons' heat and a film's interfaces are left out.", "known_error": "It usually reads low, and it failed its check on films. For about 55 bulk oxide glasses at room temperature, it gave a median 0.8 of the measured value, and 0.65 to 1.1 for eight in ten. About a quarter of those were measured as diffusivities, which we multiplied by our own heat capacities. For 19 oxide and nitride films the median was 0.8 too, but that range was 0.5 to 1.6, and it predicted the changes between one laboratory's films no better than assuming none. In–Zn and In–Ga–Zn oxides read 0.45 to 0.75, and no oxide of Hf or Zr could be checked. Other temperatures are nearly unchecked, and the cold values can be much lower still, as Si₃N₄'s was at 100 K.", "at_300_k_w_per_m_k": 0.925, "along_x_y_and_z_at_300_k_w_per_m_k": [0.877, 0.952, 0.946], "by_temperature_w_per_m_k": {"100 K": 0.402, "150 K": 0.589, "200 K": 0.736, "250 K": 0.846, "300 K": 0.925, "400 K": 1.03, "500 K": 1.08, "600 K": 1.12}}, "dielectric_response": {"method": "Perturbation theory in r²SCAN+rVV10 by our DFT code, on a shifted 2×2×2 mesh, with the ions' part from the harmonic modes at Γ. One soft mode can dominate that part in a cell.", "known_error": "These weren't themselves checked against measurements. In 356 oxide cells both constants were a median 2% above those of a method in VASP, whose static constant erred by about 25% against measured oxides. That one was 1.6 to 1.8 times too high for five of nine films with much La or Zr, and only 0.4 to 0.6 of the four highest measured constants, those of Nb₂O₅, SrTa₂O₆, LaLuO₃ and a bismuth borate.", "electronic_dielectric_constant": 4.49, "static_dielectric_constant": 22.5, "mean_born_charges_e": {"Al": 3.25, "Hf": 5.09, "O": -2.46, "Ti": 4.51, "Zr": 5.08}}, "run_times": ["r²SCAN+rVV10 relaxation, perturbation theory with a field and Allen–Feldman sums in our DFT code (99 atoms): 798 s on 16 vCPUs (AMD EPYC)."]}